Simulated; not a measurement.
{"formula": "Rb2USnS4", "space_group": "P2/m", "property": "magnetic ground state among collinear orders", "method": {"name": "r²SCAN+rVV10", "program": "dft", "known_error": "On compounds of Ce, Yb and the actinides in our tests, it told rightly whether a magnet has a net moment or is an antiferromagnet in 29 of 41, and gave moments to 30 of 43 that have no magnetic order. Its competing phases and elements may have used any of our builds. Put on one zero, their energies agreed within 0.13 meV per atom in nine of ten, but about one magnetic run in fifty ended in another state."}, "notes": ["The moments are spins alone, and a site's is that within a sphere whose radius is about 0.4 of its atom's shortest bond.", "A label such as S1 counts that element's sites, in the structure's order.", "The values with spin–orbit coupling rest on a further run, with no atom moved and the spins started along c. All the others leave it out. A small change in an actinide's spin doesn't show that the coupling matters little.", "A partly filled 5f shell has several states in r²SCAN, and a calculation can end in one that is up to 0.1 eV per atom above the lowest, with another gap and another ranking of the magnetic orders.", "The moments on uranium are the spins alone, without the orbital moment, which opposes the spin and is usually as large or larger. The real moments on uranium, and their order, may be quite different, or they may vanish.", "r²SCAN puts the filled 5f levels of uranium too high and the empty ones too low, so the real gap may be much wider than r²SCAN's."], "caution": "Some of these results are doubtful; see the notes after them.", "structure": {"cell": {"a": 7.293, "b": 4.161, "c": 7.824, "beta": 107.29}, "sites": [["Rb", "1a", 0, 0, 0], ["Rb", "1e", 0.5, 0.5, 0], ["U", "1f", 0, 0.5, 0.5], ["Sn", "1g", 0.5, 0, 0.5], ["S", "2m", 0.2177, 0, 0.6934], ["S", "2n", 0.2453, 0.5, 0.3052]], "relaxed_in": "r²SCAN+rVV10", "starting_structure": "a calculated one from the Alexandria database"}, "values": {"magnetic_order": "antiferromagnetic", "kind_of_order_is_decided_in_this_method": true, "net_moment_μB_per_formula_unit": 0.0, "site_moments_μB": {"U": [1.92, -1.92], "S1": [0.04, -0.04], "S2": [0.05, -0.05]}, "with_spin_orbit": {"sizes_of_spin_moments_μB": {"U": 1.81}}, "without_it_on_the_same_k_points": {"sizes_of_spin_moments_μB": {"U": 1.92}}, "list_of_orders": [{"order": "the ground state's order (spins opposed in none of the U–U pairs at 4.16 Å, all at 7.29 Å and none at 7.82 Å)", "energy_meV_per_magnetic_atom": -1.6}, {"order": "spins opposed in none of the U–U pairs at 4.16 Å, all at 7.29 Å and all at 7.82 Å", "energy_meV_per_magnetic_atom": -1.5}, {"order": "parallel spins", "energy_meV_per_magnetic_atom": 0}, {"order": "spins opposed in none of the U–U pairs at 4.16 Å, none at 7.29 Å and all at 7.82 Å", "energy_meV_per_magnetic_atom": 0.0}, {"order": "spins opposed in all of the U–U pairs at 4.16 Å, all at 7.29 Å and none at 7.82 Å", "energy_meV_per_magnetic_atom": 10.7}]}, "ground_state": {"method": "r²SCAN+rVV10", "program": "dft", "energy_above_hull_meV_per_atom": 3}, "notes_on_the_results": {"notes": ["By their coarse meshes of k-points, the list's energies can be several meV off.", "Spins are parallel out to 4.16 Å, and opposed in all of the U–U pairs at 7.29 Å and in none at 7.82 Å. The spins form alternating (100) layers, 7.0 Å apart.", "This is the lowest state found from ten collinear starts. The list's distances and energies, per U, are from rougher runs with fewer k-points, on the structure relaxed from parallel spins. With the full k-points, and relaxed only where that promised a gain, this state lies 1.6 meV per U below parallel spins. Relaxing this order promised next to no gain, so its structure is the one to which the parallel start relaxed. The list leaves out further states, from +4.8 up."]}}